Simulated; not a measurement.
{"formula": "PrFeSb3", "space_group": "Pbcm", "property": "orbital make-up of the electronic states", "method": {"name": "r²SCAN, with Löwdin's projections of the states", "program": "our DFT code", "known_error": "In our tests on 61 crystals, our DFT code and VASP agreed within 0.05 eV on a centre and 1 point on a share nine times in ten, but another choice of orbitals often changes a share by 10 to 60% of itself, and typically moves a centre by 0.1 eV, or by 0.3 for an early metal's d and 0.7 for a metal's p."}, "notes": ["Our DFT code projects the states on free atoms' orbitals, made orthogonal by Löwdin's method, and our own script averages over energy, so counts and shares are approximate.", "A shell's centre is the mean energy of the middle 80% of its filled states, over all its element's atoms, and its marks are the means around their 10% and 90% points. Its count includes its share of the bonds, so a formally empty shell has one too.", "Energies are from the Fermi level, and states are counted down to −12 eV, or −17 for Pr 5d, Sb 5s and Sb 5p. A shell may have gaps between its marks, so its centre is a mean and needn't be a level. Weight in a distant band can pull a mark far out, and the centre too.", "Densities of states are of both spins, and are converged to about 5%, except beside narrow peaks and in dips. Those at the Fermi level are averaged over about 0.1 eV, so beside a steep edge they take in its tail.", "The rest of the states lies in shells that aren't named, such as most elements' outer s, or in no orbital, as between the atoms. Most metals' empty p shells aren't projected on, so their neighbours' counts and shares take in part of that weight.", "The d shell of Pr is wide enough to take in part of the neighbours' states, so its weight in the filled states and at the Fermi level can be too high.", "These states are calculated without spin–orbit coupling, which would split Sb 5p.", "The remaining notes are on the crystal's structure and ground state.", "Pr is calculated as trivalent, with its 4f electrons held in the core, so their moment and levels are left out. Its PAW file is pslibrary's, regenerated with an added f projector that was set by agreement with VASP.", "r²SCAN puts the magnetic metals Cr, Fe and Co too low in energy beside many of their compounds, so one that has been made can seem unstable, most of all where that element is among its competing phases.", "r²SCAN can give a metal moments that are too large, or that the real one lacks, and can choose the wrong order."], "caution": "The crystal's structure or ground state is in some doubt; see the notes after the results.", "structure": {"cell": {"a": 13.081, "b": 6.294, "c": 12.233}, "sites": [["Pr", "4c", 0.1982, 0.25, 0], ["Pr", "4d", 0.1907, 0.7198, 0.25], ["Fe", "8e", 0.4033, 0.5479, 0.6453], ["Sb", "4c", 0.47, 0.25, 0], ["Sb", "4c", 0.72, 0.25, 0], ["Sb", "4d", 0.2795, 0.2226, 0.25], ["Sb", "4d", 0.4354, 0.5893, 0.25], ["Sb", "8e", 0.0026, 0.5138, 0.6229]], "relaxed_in": "r²SCAN", "starting_structure": "a measured one from the Crystallography Open Database"}, "values": {"filled_shells": {"Pr 5d": {"electrons_per_atom": 2.3, "centre_eV": -2.62, "lower_mark_eV": null, "upper_mark_eV": -0.7}, "Fe 3d": {"electrons_per_atom": 6.8, "centre_eV": -2.66, "lower_mark_eV": -4.3, "upper_mark_eV": -0.7}, "Sb 5s": {"electrons_per_atom": 1.7, "centre_eV": -9.45, "lower_mark_eV": -11.3, "upper_mark_eV": -5.3}, "Sb 5p": {"electrons_per_atom": 3.5, "centre_eV": -2.98, "lower_mark_eV": -6.1, "upper_mark_eV": -0.9}}, "states_at_the_fermi_level_per_eV_per_atom": 0.38, "mean_states_per_eV_per_atom_in_ranges_from_the_fermi_level": {"−1.5 to 0 eV": 0.61, "−0.3 to 0 eV": 0.44, "0 to 0.3 eV": 0.4, "0 to 1.5 eV": 0.55}, "shares_at_the_fermi_level_percent": {"Fe 3d": 40, "Sb 5p": 37, "Pr 5d": 13, "Sb 5s": 4, "the rest": 6}, "states_at_the_fermi_level_per_eV_per_atom_of_its_element": {"Pr 5d": 0.24, "Fe 3d": 0.77, "Sb 5s": 0.029, "Sb 5p": 0.23}}, "ground_state": {"method": "r²SCAN", "program": "our DFT code", "energy_above_hull_meV_per_atom": 53, "magnetic_order_without_4f_moments": "antiferromagnetic"}, "notes_on_the_results": {"notes": ["Part of Pr 5d lies far down, among the s bands, which pull its lower mark down to −8.0 eV, so that isn't given as a value.", "Within 1.5 eV of the Fermi level the density of states, per eV and atom and averaged over about 0.1 eV, is highest (0.84) at −0.80 eV. Within 1.5 eV of the Fermi level it is lowest (0.38) at +0.15 eV.", "The remaining notes are on the crystal's structure and ground state.", "Its volume ends 5% larger than in the measured structure from which it began, which is beyond the usual error."]}, "run_times": {"this_property": ["Our DFT code, r²SCAN single point with density of states (80 atoms, 54 k-points, 198-point k-mesh for the density of states, spin-polarised): 30 min on 32 vCPUs (Intel Xeon)."]}}